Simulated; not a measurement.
{"formula": "Ag3Mn2Cl8", "space_group": "C2/m", "property": "Bader charges", "method": {"name": "r²SCAN+U+rVV10 (U = 1.7 eV on Mn), with Bader's analysis of the density", "program": "our DFT code", "known_error": "In our tests on over 100 crystals, our DFT code's and VASP's mean charges of an element differed by 0.01 e in the median, and by about 0.3 e at most, in perchlorates, where our DFT code's match a calculation with all the electrons."}, "notes": ["Sites are numbered by element in the order of the structure's list, and are given only where an element's atoms differ by 0.05 e or more.", "A Bader charge is not an oxidation state: in a salt it's usually smaller, and in an alloy it also counts how the atoms share the space.", "Our own script averages the atoms' charges, and gives any maximum of the density on a bond between two like atoms of a non-metal or metalloid to those atoms.", "Electrons between the atoms, as in an electride, count as an atom's unless the density has a maximum there.", "The remaining notes are on the crystal's structure and ground state.", "r²SCAN+U+rVV10 can choose the wrong magnetic order, or give one to a crystal that really has none."], "caution": "The crystal's structure or ground state is in some doubt; see the notes after the results.", "structure": {"cell": {"a": 12.478, "b": 7.448, "c": 6.365, "beta": 94.95}, "sites": [["Ag", "2a", 0, 0, 0], ["Ag", "4h", 0, 0.2428, 0.5], ["Mn", "4i", 0.2642, 0, 0.0062], ["Cl", "4i", 0.1263, 0, 0.6712], ["Cl", "4i", 0.3906, 0, 0.3218], ["Cl", "8j", 0.1477, 0.2423, 0.1627]], "relaxed_in": "r²SCAN+U+rVV10 (U = 1.7 eV on Mn)", "starting_structure": "a calculated one from the Alexandria database"}, "values": {"mean_charges_e": {"Ag": 0.7, "Mn": 1.47, "Cl": -0.63}, "charges_of_unlike_sites_e": {"Ag1": 0.62, "Ag2": 0.73, "Cl1": -0.57, "Cl2": -0.58, "Cl3": -0.69}, "mean_basin_volumes_Å3": {"Ag": 18.1, "Mn": 11.2, "Cl": 27.2}}, "ground_state": {"method": "r²SCAN+U+rVV10", "program": "our DFT code", "energy_above_hull_meV_per_atom": 41, "magnetic_order": "ferromagnetic"}, "notes_on_the_results": {"notes": ["The remaining notes are on the crystal's structure and ground state.", "The crystal's relaxation moved far from the starting structure.", "The crystal comes out as a metal with its U, which suits insulators: a U favours moments, and an order of charges or orbitals that would open a gap can be missed."]}, "run_times": {"this_property": ["Our DFT code, r²SCAN+U+rVV10 single point with Bader charges (13 atoms, 320 k-points, spin-polarised): 2.1 min on 16 vCPUs (Intel Xeon)."]}}